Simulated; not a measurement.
{"formula": "In2Mo3O12", "space_group": "Pbcn", "property": "surface energy and band edges", "of": {"face": "(0 0 1)", "termination": "0.5 O (out of MoO), with half a plane of O at 0.50 Å, O at 0.80 Å, half a plane of Mo at 1.23 Å, half a plane of O at 1.96 Å, MoO0.5 (out of MoO) at 2.48 Å and O at 2.73 Å beneath it as cut"}, "method": {"name": "r²SCAN on a slab", "program": "dft"}, "notes": ["The cut isn't flat, but goes round some atoms.", "The cut breaks 6.2 In–O (2.13 to 2.14 Å) bonds per nm², for the two new faces together.", "The slab is bare and stoichiometric. A learned potential (PET-OMat) chose its cut and starting positions, from which r²SCAN relaxed it, with its middle held.", "The remaining notes are on the crystal's structure and ground state.", "In a wide-gap oxide of Ti, V, Nb, Ta, Mo or W, the gap in r²SCAN is typically 0 to 15% below the measured edge of absorption, by our tests."], "caution": "Some of these results are doubtful; see the notes after them.", "structure": {"cell": {"a": 13.344, "b": 9.674, "c": 9.767}, "sites": [["In", "8d", 0.1193, 0.2492, 0.0373], ["Mo", "4c", 0, 0.9751, 0.25], ["Mo", "8d", 0.1456, 0.3998, 0.3789], ["O", "8d", 0.028, 0.3271, 0.4162], ["O", "8d", 0.0564, 0.1285, 0.8763], ["O", "8d", 0.0926, 0.0811, 0.1754], ["O", "8d", 0.141, 0.4198, 0.9033], ["O", "8d", 0.1755, 0.3666, 0.206], ["O", "8d", 0.2363, 0.3264, 0.4879]], "relaxed_in": "r²SCAN", "starting_structure": "a calculated one from the Materials Cloud three-dimensional crystals database, as copied in the data set Massive Atomic Diversity", "slab": {"atoms": 136, "thickness_A": 19.5, "surface_cell": {"a": 9.67, "b": 13.34, "gamma": 90.0}}}, "values": {"surface_energy_J_per_m2": null, "ionisation_energy_eV": null, "electron_affinity_eV": null}, "ground_state": {"method": "r²SCAN", "program": "dft", "energy_above_hull_meV_per_atom": 0, "magnetic_order": "none"}, "notes_on_the_results": {"notes": ["More than 3.5 Å below the face, neighbouring atoms move 0.6 Å against each other as the slab relaxes, so it may no longer be a piece of this crystal. So its figures are unreliable, and none is given as a value."], "on_the_method": {"known_error": "None applies, since it gives no value."}}, "run_times": {"this_property": ["The learned potential PET-OMat, first guess at the structure, which DFT may not use (68 atoms): 19 s on 4 vCPUs (Intel Xeon).", "The learned potential PET-OMat, screening and relaxations of candidate slabs, 6 runs: from 8 s (at most 128 atoms) to 21 min (at most 200 atoms, 8 faces) on 16 vCPUs, summing to 40 min.", "r²SCAN relaxation in a fixed cell, 5 runs (4 k-points, cell with vacuum): from 41 s (68 atoms, 6 steps) to 5.1 min (136 atoms, 12 steps) on 16 vCPUs (AMD EPYC), summing to 17 min.", "r²SCAN single point, 10 runs: from 20 s (68 atoms, 18 k-points) to 3.5 min (204 atoms, 6 k-points, cell with vacuum) on 16 vCPUs (AMD EPYC), summing to 13 min.", "r²SCAN single point with band energies, 3 runs: from 20 s (68 atoms, 8 k-points, bands at 1 k-point) to 5.5 min (204 atoms, 6 k-points, bands at 14 k-points, cell with vacuum) on 16 vCPUs (AMD EPYC), summing to 9.3 min.", "r²SCAN single point with band energies (68 atoms, 4 k-points, bands at 1 k-point): 34 s on 4 vCPUs (AMD EPYC).", "HSE06 single point with band energies (68 atoms, 4 k-points, bands at 1 k-point): 49 s on 32 vCPUs (AMD EPYC).", "HSE06 single point (68 atoms, 4 k-points, cell with vacuum): 47 min on 16 vCPUs (AMD EPYC).", "HSE06 single point (136 atoms, 2 k-points, cell with vacuum): 2.0 h on 32 vCPUs (Intel Xeon).", "Together these used 99 vCPU-hours.", "These runs were for 3 cuts of its faces together."]}}